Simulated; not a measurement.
{"formula": "In2Se5", "space_group": "I4/m", "property": "phonon spectrum", "method": {"name": "harmonic phonons by finite displacements in r²SCAN+rVV10", "program": "The DFT code for the forces and phonopy 4.13 for the interpolation, with our own scripts for the force constants and sums", "known_error": "In our tests of r²SCAN on insulators without moments, the highest optical frequency at Γ, without any longitudinal shift, was typically 1.3% from the measured one (91 crystals) and the entropy at 298 K 1.2% (62), with nine in ten within about 6 and 4%, but one soft polar mode was 30% too low."}, "notes": ["The force constants are from frozen waves at 4 distinct wavevectors, on a superlattice that is at least 12 Å across.", "The LO–TO splitting is from Born charges and ε∞ found by perturbation theory with r²SCAN.", "The sums over the modes are given whether or not the crystal survives to each temperature, and leave out anharmonicity and thermal expansion.", "An instability between the calculated wavevectors could be missed, as could a weak one to a uniform strain.", "The Debye temperature is that of a Debye spectrum with the same mean frequency, and can lie far from the usual one, which rests on the sound waves.", "The dispersion's lines are in the reciprocal axes of the conventional cell, and run from Γ up to the wave that doubles the primitive cell. A point with * is interpolated, which is least sure for the lowest branches, and can make a real mode imaginary. At ζ = 0 the longitudinal modes have their shift for that direction.", "Wavevectors q are in the reciprocal axes of the conventional cell.", "The remaining notes are on the crystal's structure and ground state.", "The gap in r²SCAN+rVV10 is typically 20 to 30% too narrow, by our tests."], "caution": "The crystal's structure or ground state is in some doubt; see the notes after the results.", "values": {"has_imaginary_modes": false, "highest_frequency_cm-1": 246, "optical_frequencies_at_gamma_cm-1": [51, 51, 85, 85, 112, 112, 114, 122, 136, 140, 155, 179, 179, 186, 197, 199, 199, 246], "frequencies_at_zone_boundary_cm-1": {"q = (1/2, 0, 1/2)": [31, 43, 52, 59, 64, 72, 84, 85, 115, 118, 134, 140, 141, 169, 176, 178, 187, 209, 213, 223, 228], "q = (1/2, 1/2, 0)": [40, 45, 49, 52, 54, 69, 71, 92, 118, 138, 140, 141, 154, 161, 181, 190, 192, 192, 203, 222, 237], "q = (0, 0, 1)": [41, 41, 45, 45, 65, 75, 75, 112, 121, 121, 123, 128, 149, 172, 172, 176, 196, 201, 218, 218, 245]}, "dispersion_cm-1": {"(ζ, 0, 0)": {"ζ = 0": [0, 0, 0, 51, 51, 85, 86, 112, 114, 122, 136, 140, 155, 164, 179, 179, 186, 197, 199, 221, 246], "ζ = 1/4*": [21, 21, 35, 46, 54, 76, 79, 110, 116, 121, 138, 141, 156, 162, 178, 183, 187, 197, 203, 222, 244], "ζ = 1/2*": [36, 37, 41, 56, 59, 60, 68, 111, 117, 120, 138, 143, 155, 160, 175, 187, 190, 197, 208, 224, 241], "ζ = 3/4*": [40, 42, 45, 47, 64, 68, 71, 113, 116, 121, 131, 135, 150, 166, 173, 183, 193, 200, 214, 221, 243], "ζ = 1": [41, 41, 45, 45, 65, 75, 75, 112, 121, 121, 123, 128, 149, 172, 172, 176, 196, 201, 218, 218, 245]}, "(ζ, ζ, 0)": {"ζ = 0": [0, 0, 0, 51, 51, 85, 86, 112, 114, 122, 136, 140, 155, 164, 179, 179, 186, 197, 199, 221, 246], "ζ = 1/8*": [15, 19, 23, 50, 51, 82, 82, 103, 122, 125, 137, 140, 155, 164, 179, 181, 186, 197, 200, 221, 245], "ζ = 1/4*": [28, 34, 44, 48, 52, 73, 74, 97, 120, 133, 139, 141, 155, 162, 180, 185, 187, 196, 202, 220, 242], "ζ = 3/8*": [37, 43, 46, 53, 55, 68, 70, 94, 119, 137, 140, 143, 154, 161, 181, 189, 189, 194, 203, 221, 239], "ζ = 1/2": [40, 45, 49, 52, 54, 69, 71, 92, 118, 138, 140, 141, 154, 161, 181, 190, 192, 192, 203, 222, 237]}, "(0, 0, ζ)": {"ζ = 0": [0, 0, 0, 51, 51, 85, 85, 112, 112, 114, 129, 136, 140, 155, 179, 179, 186, 199, 199, 225, 246], "ζ = 1/4*": [10, 10, 44, 52, 52, 86, 86, 102, 110, 110, 127, 134, 137, 167, 179, 179, 183, 201, 201, 229, 241], "ζ = 1/2*": [23, 23, 53, 53, 80, 81, 85, 85, 109, 109, 125, 130, 141, 177, 177, 180, 180, 207, 207, 228, 236], "ζ = 3/4*": [33, 33, 49, 49, 68, 80, 80, 104, 116, 116, 124, 128, 146, 174, 174, 177, 189, 213, 215, 215, 242], "ζ = 1": [41, 41, 45, 45, 65, 75, 75, 112, 121, 121, 123, 128, 149, 172, 172, 176, 196, 201, 218, 218, 245]}}, "density_of_states": {"bin_width_cm-1": 20, "percent_of_modes": [0, 6, 15, 12, 4, 8, 12, 6, 9, 10, 10, 6, 1]}, "mean_frequency_cm-1": 130, "mean_frequency_by_element_cm-1": {"In": 118, "Se": 134}, "debye_temperature_of_the_mean_frequency_K": 249, "widest_gap_cm-1": 0, "zero_point_energy_meV_per_atom": 24.1, "vibrational_free_energy_meV_per_atom": {"50 K": 23, "100 K": 17, "200 K": -9, "298 K": -47, "600 K": -204, "1000 K": -474}, "vibrational_entropy_J_per_K_mol_atoms": {"50 K": 7.0, "100 K": 17.1, "200 K": 31.6, "298 K": 41.0, "600 K": 58.1, "1000 K": 70.7}, "isochoric_heat_capacity_J_per_K_mol_atoms": {"50 K": 10.5, "100 K": 18.4, "200 K": 22.9, "298 K": 24.0, "600 K": 24.7, "1000 K": 24.9}, "isochoric_specific_heat_at_298_K_J_per_g_K": 0.269, "mean_on_site_force_constant_N_per_m": {"In": 131, "Se": 100}, "rms_displacement_along_one_axis_at_298_K_Å": {"In": 0.132, "Se": 0.123}, "rms_displacement_along_one_axis_at_0_K_Å": {"In": 0.044, "Se": 0.046}, "rms_displacement_by_axis_at_298_K_Å": {"In": {"c": 0.094, "perpendicular to c": 0.148}, "Se": {"c": 0.118, "perpendicular to c": 0.126}}}, "structure": {"cell": {"a": 7.345, "c": 7.001}, "sites": [["In", "4d", 0, 0.5, 0.25], ["Se", "2a", 0, 0, 0], ["Se", "8h", 0.1874, 0.3115, 0]], "relaxed_in": "r²SCAN+rVV10", "starting_structure": "a calculated one from the Open Quantum Materials Database"}, "ground_state": {"method": "r²SCAN+rVV10", "program": "dft", "energy_above_hull_meV_per_atom": 43, "magnetic_order": "none"}, "notes_on_the_results": {"notes": ["The optical frequencies at Γ are without the shift of the longitudinal modes, which takes none above the highest.", "The zone's boundary is listed only where a wave doubles the cell. The softest mode there has 56% of its kinetic energy on Se and 44% on In, and moves the atoms mostly perpendicular to c. Se moves furthest.", "The spectrum has no gap wider than 6 cm⁻¹.", "The remaining notes are on the crystal's structure and ground state.", "Another structure of this formula, one built by analogy with a form of In₂Te₅, in space group Cc, lies 24 meV per atom below the crystal."]}, "run_times": {"this_property": ["r²SCAN+rVV10 single point (7 atoms, 6×6×6 k-mesh): 12 s on 4 vCPUs (AMD EPYC).", "r²SCAN+rVV10 single point, 31 runs: from 10 s (7 atoms, 6×6×6 k-mesh) to 35 s (14 atoms, 108 k-points) on 16 vCPUs (AMD EPYC), summing to 11 min.", "r²SCAN DFPT permittivity and Born charges with their ground state (7 atoms, 72 k-points, 6×6×6 k-mesh for the density and further k-points of its own for the field's response): 46 s on 16 vCPUs (AMD EPYC).", "phonopy, phonon spectrum and thermal properties from given force constants (7 atoms): 2 s on 4 vCPUs (Intel Xeon).", "phonopy, phonon density of states from given force constants (7 atoms): 4 s on 4 vCPUs (Intel Xeon).", "phonopy, phonon dispersion from given force constants (7 atoms): 4 s on 4 vCPUs (Intel Xeon).", "Together these used 3.2 vCPU-hours."]}}